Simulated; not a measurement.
{"series": "A radical breaks one of a surface atom's bonds (the etchant: F; the surface: Si(100)-(2×1), with one F on each dimer atom; the site: 1; the bond: to *Si (a back bond); the atom's end groups: F; the atom's bonds to the solid: 3; the atom that the radical attacks: the reacting one)", "what_changes": "the reacting element", "about": "These values are gathered from the members' own records, and the series may have further members that aren't given here. A pair of members is compared in the methods that have both. The methods disagree on it if two put it in opposite orders, each by more than any stated margin, and it's otherwise too close to tell if one is within that margin. Signs are counted likewise. A percentage is null where the mean size is within the margin. Agreement between methods doesn't show that they're right.", "quantities": [{"quantity": "the largest rise on the whole way from the reactants to the products, any desorption included, in eV", "methods_and_checks": [{"for": ["C"], "about": "Plane-wave PAW DFT on slabs in the DFT code, with no zero-point terms. A learned potential proposed the structures, r²SCAN+rVV10 converged them, and any other method is a single point on those. For five abstractions of H from silanes and germane by H or Br atoms in the gas, whose measured activation energies are 0.03 to 0.22 eV, r²SCAN+rVV10 and HSE06-D3(BJ) gave no barrier, and CCSD(T) on r²SCAN+rVV10's paths was 67% too low, so all missed our mark. The highest step of one atom's removal didn't predict the measured activation energies of eight whole etches of Si and SiO₂, and missed our mark. Three of those, all by halogens or their atoms, had a stage for which no path to a stable product was found, and the other five were off by 0.8 eV on average (about 80%). RPBE has no dispersion term, so can put a state that dispersion binds, as it does a large adsorbed molecule, far too high. The methods' agreement is therefore also counted without it."}, {"for": ["Ge", "Si"], "about": "Plane-wave PAW DFT on slabs in the DFT code, with no zero-point terms. A learned potential proposed the structures, r²SCAN+rVV10 converged them, and any other method is a single point on those. For five abstractions of H from silanes and germane by H or Br atoms in the gas, whose measured activation energies are 0.03 to 0.22 eV, r²SCAN+rVV10 and HSE06-D3(BJ) gave no barrier, and CCSD(T) on r²SCAN+rVV10's paths was 67% too low, so all missed our mark. The highest step of one atom's removal didn't predict the measured activation energies of eight whole etches of Si and SiO₂, and missed our mark. Three of those, all by halogens or their atoms, had a stage for which no path to a stable product was found, and the other five were off by 0.8 eV on average (about 80%). RPBE has no dispersion term, so can put a state that dispersion binds, as it does a large adsorbed molecule, far too high. The methods' agreement is therefore also counted without it. A value “on a cluster” is a hybrid's on the slab, corrected to the named method on a cluster that is cut from it, and so isn't independent of that hybrid's."}], "members": [{"member": "C", "note": "No path was found. A search for the etchant's first reaction there has a record of its own."}, {"member": "Ge", "note": "No saddle was found. Its own record lists a doubt. A search for the etchant's first reaction there has a record of its own. Its path was found by leading the etchant in along one line, and a free one may react elsewhere first.", "r²SCAN+rVV10": 0.0}, {"member": "Si", "note": "No saddle was found. Its own record lists a doubt. A search for the etchant's first reaction there has a record of its own. Its path was found by leading the etchant in along one line, and a free one may react elsewhere first.", "r²SCAN+rVV10": 0.0}]}, {"quantity": "the reaction energy, in eV", "methods_and_checks": [{"for": ["C"], "about": "Plane-wave PAW DFT on slabs in the DFT code, with no zero-point terms. A learned potential proposed the structures, r²SCAN+rVV10 converged them, and any other method is a single point on those. For five abstractions of H from silanes and germane by H or Br atoms in the gas, whose measured activation energies are 0.03 to 0.22 eV, r²SCAN+rVV10 and HSE06-D3(BJ) gave no barrier, and CCSD(T) on r²SCAN+rVV10's paths was 67% too low, so all missed our mark. The highest step of one atom's removal didn't predict the measured activation energies of eight whole etches of Si and SiO₂, and missed our mark. Three of those, all by halogens or their atoms, had a stage for which no path to a stable product was found, and the other five were off by 0.8 eV on average (about 80%). RPBE has no dispersion term, so can put a state that dispersion binds, as it does a large adsorbed molecule, far too high. The methods' agreement is therefore also counted without it."}, {"for": ["Ge", "Si"], "about": "Plane-wave PAW DFT on slabs in the DFT code, with no zero-point terms. A learned potential proposed the structures, r²SCAN+rVV10 converged them, and any other method is a single point on those. For five abstractions of H from silanes and germane by H or Br atoms in the gas, whose measured activation energies are 0.03 to 0.22 eV, r²SCAN+rVV10 and HSE06-D3(BJ) gave no barrier, and CCSD(T) on r²SCAN+rVV10's paths was 67% too low, so all missed our mark. The highest step of one atom's removal didn't predict the measured activation energies of eight whole etches of Si and SiO₂, and missed our mark. Three of those, all by halogens or their atoms, had a stage for which no path to a stable product was found, and the other five were off by 0.8 eV on average (about 80%). RPBE has no dispersion term, so can put a state that dispersion binds, as it does a large adsorbed molecule, far too high. The methods' agreement is therefore also counted without it. A value “on a cluster” is a hybrid's on the slab, corrected to the named method on a cluster that is cut from it, and so isn't independent of that hybrid's."}], "members": [{"member": "C", "note": "Its own record lists a doubt. A search for the etchant's first reaction there has a record of its own.", "r²SCAN+rVV10": -2.16, "HSE06-D3(BJ)": -1.99, "rev-vdW-DF2": -2.28, "RPBE": -1.78}, {"member": "Ge", "note": "Its own record lists a doubt. A search for the etchant's first reaction there has a record of its own.", "r²SCAN+rVV10": -2.95, "CCSD(T) on a cluster": -2.6, "HSE06-D3(BJ)": -2.65, "rev-vdW-DF2": -3.1, "RPBE": -2.61, "ωB97M-V on a cluster": -2.7}, {"member": "Si", "note": "Its own record lists a doubt. A search for the etchant's first reaction there has a record of its own.", "r²SCAN+rVV10": -3.74, "CCSD(T) on a cluster": -3.53, "HSE06-D3(BJ)": -3.48, "rev-vdW-DF2": -3.83, "RPBE": -3.32, "ωB97M-V on a cluster": -3.59}], "agreement": {"margin": 0.03, "all methods but RPBE and CCSD(T) on a cluster and ωB97M-V on a cluster": {"on_each_member's_sign": {"agree": 3, "disagree": 0}, "on_each_pair's_order": {"agree": 3, "disagree": 0}}, "all methods": {"on_each_member's_sign": {"agree": 3, "disagree": 0}, "on_each_pair's_order": {"agree": 3, "disagree": 0}}, "HSE06-D3(BJ) against r²SCAN+rVV10": {"on_each_member's_sign": {"agree": 3, "disagree": 0}, "on_each_pair's_order": {"agree": 3, "disagree": 0}, "mean_difference": 0.243, "mean_absolute_difference_as_percent_of_the_mean_size": 8.2, "mean_absolute_difference_in_changes_between_members_as_percent_of_their_mean_size": 8.2}, "rev-vdW-DF2 against r²SCAN+rVV10": {"on_each_member's_sign": {"agree": 3, "disagree": 0}, "on_each_pair's_order": {"agree": 3, "disagree": 0}, "mean_difference": -0.12, "mean_absolute_difference_as_percent_of_the_mean_size": 4.1, "mean_absolute_difference_in_changes_between_members_as_percent_of_their_mean_size": 3.8}, "RPBE against r²SCAN+rVV10": {"on_each_member's_sign": {"agree": 3, "disagree": 0}, "on_each_pair's_order": {"agree": 3, "disagree": 0}, "mean_difference": 0.38, "mean_absolute_difference_as_percent_of_the_mean_size": 12.9, "mean_absolute_difference_in_changes_between_members_as_percent_of_their_mean_size": 5.1}, "CCSD(T) on a cluster against r²SCAN+rVV10": {"on_each_member's_sign": {"agree": 2, "disagree": 0}, "on_each_pair's_order": {"agree": 1, "disagree": 0}, "mean_difference": 0.28, "mean_absolute_difference_as_percent_of_the_mean_size": 8.4, "mean_absolute_difference_in_changes_between_members_as_percent_of_their_mean_size": 17.7}, "ωB97M-V on a cluster against r²SCAN+rVV10": {"on_each_member's_sign": {"agree": 2, "disagree": 0}, "on_each_pair's_order": {"agree": 1, "disagree": 0}, "mean_difference": 0.2, "mean_absolute_difference_as_percent_of_the_mean_size": 6.0, "mean_absolute_difference_in_changes_between_members_as_percent_of_their_mean_size": 12.7}}}]}